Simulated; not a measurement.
{"formula": "Ba2ZnUO6", "space_group": "Fm-3m", "property": "Seebeck coefficient against doping and temperature", "of": {"carriers": "electrons"}, "method": {"name": "Boltzmann equation at a constant relaxation time, on r²SCAN's bands with spin–orbit coupling", "program": "The DFT code and BoltzTraP2 26.3.1", "known_error": "In our only tests with gaps over 1 eV in r²SCAN, on three oxides and TiCoSb, whose gaps reach 2.2 eV, it fell short of all 14 measured coefficients, typically by a third."}, "notes": ["Each mass is that of one parabolic band with as many electrons and the same conductivity or Seebeck coefficient. Those are of the electrons alone, and count the undoped crystal's own among them.", "While one sign of carrier conducts, the coefficient depends on how the relaxation time changes with energy, and not on its length. The second set of values has scattering in proportion to the density of states, which in doped crystals missed measurements by more, nearly always falling short, and sometimes had the wrong sign.", "Doping only moves the Fermi level in the static crystal's bands, which is crude at 10²¹ per cm³. Phonon drag and polarons are left out, and whether the crystal can be so doped or so heated isn't calculated.", "The remaining notes are on the crystal's structure and ground state.", "Where empty 5f levels set the gap, that in r²SCAN can be far narrower than a hybrid functional's, and we haven't tested it against measurement.", "With spin–orbit coupling a gap in r²SCAN is usually too narrow, so it needn't be nearer the real one than the gap without."], "caution": "Some of these results are doubtful; see the notes after them.", "values": {"net_doping_per_cm3": [1e+18, 1e+19, 1e+20, 1e+21], "seebeck_coefficient_microvolt_per_K": {"300 K": [-814, -615, -416, -212], "600 K": [-817, -618, -420, -215], "900 K": [1026, -416, -418, -216]}, "seebeck_coefficient_with_scattering_by_density_of_states_microvolt_per_K": {"300 K": [-808, -610, -411, -207], "600 K": [-807, -616, -417, -213], "900 K": [1149, 748, -377, -216]}, "conductivity_over_relaxation_time_1e18_per_ohm_m_s": {"300 K": [3.9e-05, 0.00039, 0.0039, 0.036], "600 K": [1.9e-05, 0.00019, 0.0019, 0.017], "900 K": [0.00015, 0.00014, 0.0012, 0.012]}, "undoped_seebeck_coefficient_microvolt_per_K": {"900 K": 992}, "undoped_seebeck_coefficient_with_scattering_by_density_of_states_microvolt_per_K": {"900 K": 959}, "undoped_conductivity_over_relaxation_time_1e18_per_ohm_m_s": {"900 K": 0.0014}, "undoped_carriers_of_each_sign_per_cm3": {"900 K": 1e+17}, "fermi_level_above_the_conduction_band_bottom_eV": {"300 K": [-0.23, -0.17, -0.11, -0.05], "600 K": [-0.48, -0.36, -0.24, -0.12], "900 K": [-0.73, -0.55, -0.37, -0.18]}, "conductivity_mass_in_electron_masses": {"300 K": [720, 720, 730, 790], "600 K": [1500, 1500, 1500, 1600], "900 K": [2300, 2300, 2300, 2400]}, "seebeck_mass_in_electron_masses": {"300 K": [12, 12, 12, 11], "600 K": [6.1, 6.1, 6.1, 5.5], "900 K": [4.1, 4.1, 4.1, 3.7]}, "highest_power_factor_over_relaxation_time_1e10_W_per_m_K2_s": {"300 K": 0.16, "600 K": 0.081, "900 K": 0.054}, "doping_at_that_power_factor_per_cm3": {"300 K": 1e+21, "600 K": 1e+21, "900 K": 1e+21}, "seebeck_coefficient_at_that_power_factor_microvolt_per_K": {"300 K": -212, "600 K": -215, "900 K": -216}, "gap_of_these_bands_eV": 1.63}, "structure": {"cell": {"a": 8.398}, "sites": [["Ba", "8c", 0.25, 0.25, 0.25], ["Zn", "4a", 0, 0, 0], ["U", "4b", 0.5, 0.5, 0.5], ["O", "24e", 0.2523, 0, 0]], "relaxed_in": "r²SCAN", "starting_structure": "a calculated one from the Materials Project"}, "ground_state": {"method": "r²SCAN", "program": "dft", "energy_above_hull_meV_per_atom": 5, "magnetic_order": "none"}, "notes_on_the_results": {"notes": ["The undoped crystal's own electrons and holes change the coefficient by 10 μV/K or more up to 10¹⁹ per cm³ at 900 K, and the second set's often at heavier doping and lower temperature too. Those values, of which some even have their sign reversed, hang on the gap, and on giving electrons and holes the same relaxation time. r²SCAN usually makes a gap too narrow. HSE06 gives these bands a gap of 3.27 eV.", "The electrons are so heavy that they may hop rather than move in bands, which the calculation assumes.", "The bands have a gap of 1.63 eV, against a gap of 1.95 eV without spin–orbit coupling. r²SCAN puts empty f bands too low and filled ones too high, so these results would be unreliable if the narrow f bands of U lay near a band edge, which this calculation doesn't tell.", "Within 0.3 eV of their bottom, the conduction bands have minima at X (one valley). Valleys with a barrier of under 15 meV between them count as one. Where two bands cross, the interpolation can make the crossing look like a valley.", "The electrons are so heavy that their band is probably the f band of U, so these values are unreliable.", "The sums count the calculated bands' states within 1.2 eV of the band edges, with BoltzTraP2's limit on the Fermi function's argument (fd._FD_XMAX) set to 60. For the second set, our script finds the mean squared velocity at each energy in bins of 0.005 meV, on up to eight randomly shifted k-meshes.", "BoltzTraP2 interpolated the bands from 58 k-points that symmetry leaves distinct, and misses further points near the edges by about 1 meV. As a check, the sums were repeated with those further points in the interpolation, with other random shifts. That changes the given tables of Seebeck coefficients and conductivities by 10% or less, with a coefficient's size taken as at least 86 μV/K and at most 500.", "The undoped values hang on the gap, and the coefficient above all on the assumption that electrons and holes have the same relaxation time. At 300 and 600 K so few carriers cross the gap that they aren't given.", "The highest power factor is sought among the dopings of 10¹⁷ to 10²¹ per cm³ that give the coefficient the carriers' own sign, and leave the Fermi level within 0.5 eV of the gap. At 300, 600 and 900 K it is still rising at one of those limits."]}, "run_times": {"this_property": ["r²SCAN+SOC single point with band energies, 2 runs (10 atoms, 4×4×4 k-mesh): 9 s (bands at 20 k-points) and 18 s (bands at 74 k-points) on 16 vCPUs (AMD EPYC).", "BoltzTraP2, band interpolation and Boltzmann transport, 2 runs (10 atoms, 8 bands): 11 s (58 irreducible k-points) and 14 s (94 irreducible k-points) on 4 vCPUs (AMD EPYC).", "BoltzTraP2, band interpolation and search for valleys (10 atoms, 8 bands, 58 irreducible k-points): 3 s on 4 vCPUs (AMD EPYC).", "Together these used 9.1 vCPU-minutes."]}}